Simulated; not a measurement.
{"formula": "Cs2CaPuI6", "space_group": "Fm-3m", "property": "relaxed structure and formation energy", "method": {"name": "r²SCAN+rVV10", "program": "dft", "known_error": "On compounds of Pa to Cm in our tests, with or without rVV10, it missed over 50 measured formation enthalpies by 0.07 to 0.08 eV per atom and 147 volumes by 2.2% on average."}, "notes": ["A learned potential took the relaxation's first steps, and DFT finished it. No distortion of lower symmetry was looked for, except any that an order of spins or orbitals brings, so the crystal may be unstable against one.", "The hull is built from a list of measured and predicted phases of these elements, in the same method. Most of those were relaxed by a learned potential and then loosely by DFT, which in a few left the potential's cell as it was.", "In our tests the cohesive energies of Th to Cm missed by up to 1 eV per atom.", "The density takes Pu's mass number as 244.", "The formation energy is relative to bcc Cs, fcc Ca, distorted δ-Pu (not its usual form, antiferromagnetic in r²SCAN+rVV10, unlike the real metal) and solid I₂.", "Our list of phases has no other structure of this formula, so none was compared.", "A partly filled 5f shell has several states in r²SCAN, and a calculation can end in one that is up to 0.1 eV per atom above the lowest, with another gap and another ranking of the magnetic orders. In our tests, r²SCAN put plutonium's dihalides, Pu₂Cl₅ and Pu₂Br₅ 50 to 150 meV per atom below mixtures of the metal and the trihalide. That is doubtful, since a study of the phase diagram of Pu and PuCl₃ found no lower chloride (Los Alamos report LADC-5728).", "The moments on plutonium are the spins alone, without the orbital moment, which opposes the spin and is usually as large or larger. The real moments on plutonium, and their order, may be quite different, or they may vanish. With five 5f electrons plutonium's real moment is about 1 μB at most, and with six it is zero, so a larger spin here doesn't mean a larger real moment.", "Plutonium has no stable isotope, so this crystal is radioactive.", "r²SCAN+rVV10 can choose the wrong magnetic order, or give one to a crystal that really has none."], "caution": "Some of these results are doubtful; see the notes after them.", "values": {"formation_energy_eV_per_atom": -1.657, "energy_above_hull_meV_per_atom": 53, "cohesive_energy_eV_per_atom": 3.28, "band_gap_eV": 0.41, "gap_is_direct": true, "least_direct_gap_eV": 0.41, "density_g_per_cm3": 4.58, "volume_Å3_per_atom": 47.58, "magnetic_order": "ferromagnetic", "kind_of_order_is_decided_in_this_method": false, "net_moment_μB_per_formula_unit": 6.0, "dimensions_of_bonding": 3, "is_polar": false, "nearest_neighbours_Å": {"Ca–I": 3.05, "Pu–I": 3.14, "Cs–I": 4.38}, "neighbours": {"Cs": "12 I at 4.38 Å [CsI₁₂ cuboctahedron]", "Ca": "6 I at 3.05 Å [CaI₆ octahedron]", "Pu": "6 I at 3.14 Å [PuI₆ octahedron]", "I": "1 Ca at 3.05 Å, 1 Pu at 3.14 Å and 4 Cs at 4.38 Å"}, "lowest_mixture_of_other_formulas": [{"formula": "CsCaI3", "space_group": "Pnma", "share_of_atoms": 0.5, "formation_energy_eV_per_atom": -1.859, "structure_is_from": "the Materials Project"}, {"formula": "PuI2", "space_group": "I4/mmm", "share_of_atoms": 0.3, "formation_energy_eV_per_atom": -1.401, "structure_is_by_analogy": true}, {"formula": "CsI", "space_group": "Pm-3m", "share_of_atoms": 0.2, "formation_energy_eV_per_atom": -1.802, "structure_is_from": "the Materials Project"}], "energy_above_that_mixture_meV_per_atom": 53}, "structure": {"cell": {"a": 12.392}, "sites": [["Cs", "8c", 0.25, 0.25, 0.25], ["Ca", "4a", 0, 0, 0], ["Pu", "4b", 0.5, 0.5, 0.5], ["I", "24e", 0.2463, 0, 0]], "relaxed_in": "r²SCAN+rVV10", "before_relaxation": {"source": "a calculated one from the Alexandria database", "space_group": "Fm-3m", "cell": {"a": 12.564}, "sites": [["Cs", "8c", 0.25, 0.25, 0.25], ["Ca", "4a", 0, 0, 0], ["Pu", "4b", 0.5, 0.5, 0.5], ["I", "24e", 0.2474, 0, 0]]}}, "notes_on_the_results": {"notes": ["Opposed spins lay about as low or lower in the rougher runs, and that order may not have been relaxed in the structure by which parallel spins then gained, so the kind of order isn't decided.", "Through its 6 I, Ca shares corners with 6 Pu. Through its 6 I, Pu shares corners with 6 Ca. That count leaves out Cs.", "The band gap is direct, at Γ. Both edges of the gap belong to the majority spin. r²SCAN puts the filled 5f levels of plutonium too high and the empty ones too low, so the real gap may be much wider than r²SCAN's, as it was by 1.5 to 2 eV in our tests of three dioxides. Spin–orbit coupling, which is left out, splits the 5f bands of plutonium, and may change the band gap markedly.", "Its bands and formation energy have no values with spin–orbit coupling, since the further runs for that didn't find the crystal's gap again, even without the coupling. Those runs have no gap, with the coupling or without it."]}, "run_times": {"relaxation_and_ground_state": ["The learned potential PET-OMat, first guess at the structure, which DFT may not use (10 atoms): 10 s on 4 vCPUs (Intel Xeon).", "r²SCAN+rVV10 single point, 9 runs (10 atoms, spin-polarised): from 49 s (3×3×3 k-mesh) to 1.7 min (75 k-points) on 4 vCPUs (Intel Xeon), summing to 12 min.", "r²SCAN+rVV10 single point, 5 runs (20 atoms, spin-polarised): from 34 s (32 k-points, light settings) to 28 min (48 k-points) on 16 vCPUs, summing to 31 min.", "r²SCAN+rVV10 relaxation, 5 runs (spin-polarised): from 43 s (10 atoms, 6×6×6 k-mesh, 2 steps) to 6.7 min (20 atoms, 108 k-points, 4 steps) on 16 vCPUs, summing to 18 min.", "r²SCAN+rVV10 single point with band energies, 2 runs (10 atoms, 75 k-points, spin-polarised): 39 s (bands at 7 k-points) and 50 s (bands at 34 k-points) on 16 vCPUs (Intel Xeon).", "r²SCAN+rVV10 single point with band energies (10 atoms, 3×3×3 k-mesh, bands at 10 k-points, spin-polarised): 2.3 min on 4 vCPUs (Intel Xeon).", "r²SCAN+rVV10+SOC single point with band energies (10 atoms, 3×3×3 k-mesh, bands at 10 k-points): 4.2 min on 16 vCPUs (Intel Xeon).", "Together these used 16 vCPU-hours."]}}